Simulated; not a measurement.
{"formula": "Zr4TiTe8", "space_group": "R-3m", "property": "band gap", "method": {"name": "HSE06, without phonons or spin–orbit coupling", "program": "dft", "known_error": "In our tests HSE06 left no gap in two magnets that are measured to have one of about 1 eV or more."}, "notes": ["The calculation keeps the crystal's symmetry, so it could miss a gap that needs orbitals or charges to order, or atoms to pair.", "The remaining notes are on the crystal's structure and ground state.", "r²SCAN+rVV10 can give a metal moments that are too large, or that the real one lacks, and can choose the wrong order."], "caution": "Some of these results are doubtful; see the notes after them.", "values": {"band_gap_eV": 0.0}, "structure": {"cell": {"a": 7.971, "c": 20.267}, "sites": [["Zr", "3a", 0, 0, 0], ["Zr", "9e", 0.5, 0, 0], ["Ti", "3b", 0, 0, 0.5], ["Te", "6c", 0, 0, 0.2467], ["Te", "18h", 0.1639, 0.8361, 0.0885]], "relaxed_in": "r²SCAN+rVV10", "starting_structure": "a calculated one from the Alexandria database"}, "ground_state": {"method": "r²SCAN+rVV10", "program": "dft", "energy_above_hull_meV_per_atom": 53, "band_gap_eV": 0.0, "band_gap_with_spin_orbit_eV": 0.0, "magnetic_order": "antiferromagnetic"}, "notes_on_the_results": {"notes": ["HSE06's state is the lower of two that were found with the d or f orbitals filled differently, by 6 meV per atom.", "The remaining notes are on the crystal's structure and ground state.", "The crystal lies 53 meV per atom above another structure of this formula, one built by analogy with a form of LiZr₄Te₈, in space group C2/m."]}, "run_times": {"this_property": ["HSE06 single point with band energies (26 atoms, 16 k-points, bands at 8 k-points, spin-polarised): 18 min on 32 vCPUs (Intel Xeon).", "PBEsol+U single point (26 atoms, 4 k-points, spin-polarised): 31 s on 4 vCPUs (Intel Xeon).", "PBEsol+U search for the lowest filling of the orbitals (26 atoms, 4 k-points, spin-polarised, light settings): 11 min on 4 vCPUs (Intel Xeon).", "PBEsol+U single point (26 atoms, 4 k-points, spin-polarised): 26 s on 4 vCPUs (Intel Xeon).", "HSE06 single point with band energies (26 atoms, 16 k-points, bands at 8 k-points, spin-polarised): 4.5 min on 32 vCPUs (Intel Xeon).", "Together these used 13 vCPU-hours."]}}